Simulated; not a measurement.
{"formula": "Ba7Au5", "space_group": "C2/m", "property": "electric field gradients and quadrupole couplings", "method": {"name": "r²SCAN", "program": "dft", "known_error": "These runs use's own PAW data, which differ from the ground state's."}, "notes": ["The gradients are for atoms at rest. Vzz is the tensor's principal value of largest size. A coupling is the size of eQVzz/h, for the isotope's tabulated quadrupole moment Q (Stone, IAEA, INDC(NDS)-0833, 2021). A site's number counts its element's sites in the structure's order.", "Spin–orbit coupling is left out, which can move the gradients at and beside Au. In our tests it moved some heavy elements' by next to nothing, and Bi's in Bi₂Se₃ by over half."], "caution": "Some of these results are doubtful; see the notes after them.", "structure": {"cell": {"a": 15.526, "b": 4.598, "c": 14.125, "beta": 104.33}, "sites": [["Ba", "2a", 0, 0, 0], ["Ba", "4i", 0.1542, 0, 0.5494], ["Ba", "4i", 0.2397, 0, 0.857], ["Ba", "4i", 0.4598, 0, 0.716], ["Au", "2d", 0, 0.5, 0.5], ["Au", "4i", 0.2011, 0, 0.3153], ["Au", "4i", 0.3831, 0, 0.0756]], "relaxed_in": "r²SCAN", "starting_structure": "a calculated one from the Alexandria database"}, "values": {"sites": {"Ba1": {"Vzz_1e21_V_per_m2": 7.2, "asymmetry": 0.14, "isotope": "137Ba", "quadrupole_coupling_size_MHz": 41.1, "highest_NQR_line_MHz": 20.6}, "Ba2": {"Vzz_1e21_V_per_m2": 4.74, "asymmetry": 0.24, "isotope": "137Ba", "quadrupole_coupling_size_MHz": 27.1, "highest_NQR_line_MHz": 13.7}, "Ba3": {"Vzz_1e21_V_per_m2": 2.06, "asymmetry": 0.08, "isotope": "137Ba", "quadrupole_coupling_size_MHz": 11.8, "highest_NQR_line_MHz": 5.89}, "Ba4": {"Vzz_1e21_V_per_m2": -3.55, "asymmetry": 0.46, "isotope": "137Ba", "quadrupole_coupling_size_MHz": 20.2, "highest_NQR_line_MHz": 10.5}, "Au1": {"Vzz_1e21_V_per_m2": 3.39, "asymmetry": 0.96, "Vzz_axis": "at 79° to its shortest bond (to Ba)", "isotope": "197Au", "quadrupole_coupling_size_MHz": 44.9, "highest_NQR_line_MHz": 25.6}, "Au2": {"Vzz_1e21_V_per_m2": -10.5, "asymmetry": 0.37, "Vzz_axis": "at 88° to its shortest bond (to Ba)", "isotope": "197Au", "quadrupole_coupling_size_MHz": 140, "highest_NQR_line_MHz": 71.4}, "Au3": {"Vzz_1e21_V_per_m2": -7.73, "asymmetry": 0.24, "Vzz_axis": "towards a neighbouring Ba", "isotope": "197Au", "quadrupole_coupling_size_MHz": 102, "highest_NQR_line_MHz": 51.6}}}, "ground_state": {"method": "r²SCAN", "program": "dft", "energy_above_hull_meV_per_atom": 14, "magnetic_order": "none"}, "notes_on_the_results": {"notes": ["At Au1, a coarser mesh of k-points changes the gradient by 6%.", "By Löwdin's projections in the DFT code, Au1's d orbitals hold 9.69 electrons, and dxy + dx²−y² − (dxz + dyz)/2 − dz² is −0.01, with z along the axis of Vzz; Au2's d orbitals hold 9.73 electrons, and dxy + dx²−y² − (dxz + dyz)/2 − dz² is −0.01, with z along the axis of Vzz; Au3's d orbitals hold 9.70 electrons, and dxy + dx²−y² − (dxz + dyz)/2 − dz² is 0.00, with z along the axis of Vzz. These counts move charge from anions to cations, so they compare only between sites with like neighbours, and to about 0.03 electron. A positive imbalance makes Vzz more positive, but uneven p orbitals, which aren't counted, often outweigh it.", "The gradient at Au1, Au2 and Au3 is less sure than the known error says. Those of linear gold(I) were 11 to 38% too small, and those of square-planar gold(III) up to 1.9 mm/s off, most of all where the measured one is near zero.", "At Ba1, Ba2, Ba3 and Ba4, a coarser mesh of k-points may change the gradient by up to a quarter, or by 0.04 × 10²¹ V/m² where it is small.", "Where the asymmetry is near 1, Vzz's sign and axis say little."]}, "run_times": {"this_property": ["r²SCAN single point with electric field gradients (12 atoms, 432 k-points): 78 s on 16 vCPUs (Intel Xeon).", "r²SCAN single point with electric field gradients on a coarser k-mesh as a check (12 atoms, 225 k-points): 1.9 min on 4 vCPUs (Intel Xeon).", "r²SCAN single point (12 atoms, 225 k-points): 28 s on 16 vCPUs (AMD EPYC).", "Together these used 36 vCPU-minutes."]}}